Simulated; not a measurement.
{"formula": "GeSe2", "space_group": "I-42d", "property": "a dopant's or impurity's charge states, levels and formation energy", "of": {"defect": "Mn on Ge's site"}, "series": ["Guests on Ge's site in GeSe2 (I-42d)", "Mn on Ge's site in different crystals"], "results": {"r²SCAN+rVV10": {"method": {"name": "r²SCAN+rVV10 supercell at one k-point, searched from several starting structures in PBEsol, corrected for its size, and set against HSE06's band edges, with the energies of the states that are stable or nearly so from a larger supercell of 96 atoms", "program": "VASP 6.6.1 for the supercells and the alignment of the band edges, and our DFT code for the host's permittivities, gap in HSE06 and competing phases, with our own scripts for the search, the relaxations and the size correction", "known_error": "As it's run here, against 45 measured levels of 3d metals on a site (19 in Si or Ge), this method was 0.21 eV off on average, or 17% of the gap (101% at worst), and mostly too high, where guessing mid-gap is 24% off. Any that it didn't find in the gap (8) count as at its edge. That missed our pass mark, since it often mistook the change from one guest to another. As it's run here, 30 levels of 3d metals were 0.19 eV from measured ones on average, or 22% of their mean depth, and mostly too high. Any that it didn't find in the gap (1) count as at its edge. The tests of the method as it's run here weren't blind: the calculation, and our rules for which values count, were refined after results on those cases had been seen, though nothing was fitted to them. With earlier builds and no larger supercell, a blind test passed our mark on 28 levels of Ti to Cu, nearly all in tetrahedral semiconductors, whose depths were 0.18 eV from measured ones on average (21% of the mean depth), though both in gaps of over 3.5 eV were 0.8 eV too high. Formation energies were checked only for 8 interstitial 3d metals in Si, and were 0.43 eV (16%) from measured ones on average, and mostly too low.", "formation_energies": "They are VASP's, all lowered by 0.01 eV, which is our DFT code's difference from it on single points at a charge of −1, each with its own elements. That is because VASP's PAW files here are lighter."}, "values": {"host_band_gap_in_HSE06_eV": 2.38, "stable_charges": [1, 0, -1, -2], "transition_levels": [{"charges": "+1/0", "above_valence_band_eV": 0.29, "below_conduction_band_eV": 2.08}, {"charges": "0/-1", "above_valence_band_eV": 0.77, "below_conduction_band_eV": 1.6}, {"charges": "-1/-2", "above_valence_band_eV": 1.56, "below_conduction_band_eV": 0.81}], "formation_energy_with_fermi_level_at_valence_band_top_eV": {"+2": 1.64, "+1": 1.13, "0": 1.42, "-1": 2.2, "-2": 3.76, "-3": 6.42, "-4": 8.75}, "formation_energy_with_fermi_level_in_mid_gap_eV": 1.01, "growth_for_these_energies": {"favours_the_defect": "most", "chemical_potentials_from_elements_at_0_K_eV": {"Mn": -1.79, "Ge": -0.51}, "in_equilibrium_with": ["solid MnSe₂ (structure by analogy)"]}, "unpaired_electrons": {"+1": 2, "0": 3, "-1": 4, "-2": 5}, "further_charges_may_be_stable": true}, "bader_charges": {"method": "Bader's partition of r²SCAN+rVV10's density in our DFT code, on VASP's structures and spins, in units of e. They are usually much smaller than formal charges.", "by_the_cell's_charge": {"+1": {"guest": 1.04, "atom_that_it_replaces": 1.01, "nearest_neighbours": [{"element": "Se", "count": 4, "mean_charge": -0.45, "in_the_perfect_crystal": -0.5}]}, "0": {"guest": 1.08, "atom_that_it_replaces": 1.01, "nearest_neighbours": [{"element": "Se", "count": 4, "mean_charge": -0.53, "in_the_perfect_crystal": -0.5}]}, "−1": {"guest": 1.1, "atom_that_it_replaces": 1.01, "nearest_neighbours": [{"element": "Se", "count": 4, "mean_charge": -0.63, "in_the_perfect_crystal": -0.5}]}, "−2": {"guest": 1.08, "atom_that_it_replaces": 1.01, "nearest_neighbours": [{"element": "Se", "count": 4, "mean_charge": -0.72, "in_the_perfect_crystal": -0.5}]}}}, "second_code": {"method": "Our DFT code repeated the stable states in r²SCAN+rVV10 as single points on VASP's structures and spins, with its own PAW files and its own energies of the elements. It then searched each for a lower electronic state, with the spin free and the atoms held. The structures, the band edges, any change in a larger supercell and any hydrogen-like estimate are taken from the first calculation, so those aren't checked.", "levels_above_valence_band": {"(+1/0)": {"VASP_eV": 0.29, "dft_eV": 0.29, "difference_as_percent_of_the_gap": -0.2}, "(0/−1)": {"VASP_eV": 0.77, "dft_eV": 0.77, "difference_as_percent_of_the_gap": -0.1}, "(−1/−2)": {"VASP_eV": 1.56, "dft_eV": 1.57, "difference_as_percent_of_the_gap": 0.2}}, "formation_energy_from_the_elements_in_mid_gap": {"VASP_eV": -0.26, "dft_eV": -0.27, "difference_as_percent": -3.8}, "search_by_charge": {"+1": "It found no state more than 0.05 eV lower.", "0": "It found no state more than 0.05 eV lower.", "−1": "It found no state more than 0.05 eV lower.", "−2": "It found no state more than 0.05 eV lower."}}}, "HSE06": {"method": {"name": "HSE06 supercell at one k-point, with the atoms relaxed from where r²SCAN+rVV10 left them after a search in PBEsol, and also from where the other hybrid did, and corrected for its size, with r²SCAN+rVV10's changes of energy in a larger supercell of 96 atoms", "program": "Our DFT code, after the semilocal runs in VASP 6.6.1, with our own scripts for the search, the relaxations and the size correction", "known_error": "As it's run here, against 45 measured levels of 3d metals on a site (19 in Si or Ge), this method was 0.18 eV off on average, or 16% of the gap (101% at worst), where guessing mid-gap is 24% off. Any that it didn't find in the gap (7) count as at its edge. That missed our pass mark, since it often mistook the change from one guest to another. As it's run here, 30 levels of 3d metals were 0.18 eV from measured ones on average, or 21% of their mean depth. Any that it didn't find in the gap (5) count as at its edge. The tests of the method as it's run here weren't blind: the calculation, and our rules for which values count, were refined after results on those cases had been seen, though nothing was fitted to them."}, "values": {"host_band_gap_eV": 2.44, "stable_charges": [0, -1, -2], "transition_levels": [{"charges": "0/-1", "above_valence_band_eV": 0.55, "below_conduction_band_eV": 1.9}, {"charges": "-1/-2", "above_valence_band_eV": 1.31, "below_conduction_band_eV": 1.13}], "capture_of_a_carrier": {"charge_before": -2, "captures": "hole", "zero_phonon_line_eV": 1.31, "relaxation_energy_eV": 0.25, "mean_phonon_energy_meV": 25, "huang_rhys_factor": 10.0, "classical_barrier_to_nonradiative_capture_eV": 1.14, "emission_peak_if_radiative_eV": 1.06, "emission_width_at_300_K_eV": 0.28}, "further_charges_may_be_stable": true}}, "DD-RSH-CAM": {"method": {"name": "DD-RSH-CAM supercell at one k-point, with the atoms relaxed from where r²SCAN+rVV10 left them after a search in PBEsol, and also from where the other hybrid did, and corrected for its size, with r²SCAN+rVV10's changes of energy in a larger supercell of 96 atoms", "program": "Our DFT code, after the semilocal runs in VASP 6.6.1, with our own scripts for the search, the relaxations and the size correction", "known_error": "As it's run here, against 42 measured levels of 3d metals on a site (19 in Si or Ge), this method was 0.23 eV off on average, or 19% of the gap (89% at worst), where guessing mid-gap is 24% off. Any that it didn't find in the gap (7) count as at its edge. That missed our pass mark, since it often mistook the change from one guest to another. It gave no value for 3 more. As it's run here, 27 levels of 3d metals were 0.44 eV from measured ones on average, or 51% of their mean depth. We count that as a miss. Any that it didn't find in the gap (7) count as at its edge. It gave no value for 3 more, which may be the harder ones. The tests of the method as it's run here weren't blind: the calculation, and our rules for which values count, were refined after results on those cases had been seen, though nothing was fitted to them."}, "values": {"host_band_gap_eV": 2.85, "stable_charges": [1, 0, -1, -2], "transition_levels": [{"charges": "+1/0", "above_valence_band_eV": 0.25, "below_conduction_band_eV": 2.6}, {"charges": "0/-1", "above_valence_band_eV": 0.71, "below_conduction_band_eV": 2.14}, {"charges": "-1/-2", "above_valence_band_eV": 1.19, "below_conduction_band_eV": 1.66}], "capture_of_a_carrier": {"charge_before": -1, "captures": "electron", "zero_phonon_line_eV": 1.66, "relaxation_energy_eV": 0.15, "mean_phonon_energy_meV": 29, "huang_rhys_factor": 5.1, "classical_barrier_to_nonradiative_capture_eV": 3.91, "emission_peak_if_radiative_eV": 1.52, "emission_width_at_300_K_eV": 0.22}, "further_charges_may_be_stable": true}}}, "formation_energy_from_the_elements_in_mid_gap": {"about": "The guest comes from its element at 0 K, and any atom that it replaces returns to its own, so no compound limits their chemical potentials. The Fermi level is in the middle of HSE06's gap, and each method has its own lowest charge there. The elements have r²SCAN's structures and magnetic orders in each method, but for weak moments and moves worth under 0.05 eV, and any change that r²SCAN found in a larger supercell is added in each. Unless it's noted otherwise, the r²SCAN and rev-vdW-DF2 values are VASP's, shifted by our DFT code's difference from it on single points in r²SCAN. The HSE06 value comes from the same code and supercells as its levels, with no dispersion forces. The rev-vdW-DF2 value comes from single points in VASP on r²SCAN's structures and spins, at each charge within 0.5 eV of the lowest in r²SCAN. HSE06's and rev-vdW-DF2's formation energies haven't been checked against measurements. HSE06's value rests on elemental Mn, and a hybrid is poorly suited to a magnetic metal.", "r²SCAN+rVV10": {"program": "VASP, shifted towards our DFT code", "charge": -1, "energy_eV": -0.27}, "HSE06": {"program": "our DFT code", "charge": -1, "energy_eV": -0.48, "by_charge_with_fermi_level_at_valence_band_top_eV": {"0": 0.2, "−1": 0.75, "−2": 2.06}}, "rev-vdW-DF2": {"program": "VASP, shifted towards our DFT code", "charge": -1, "energy_eV": 0.24}, "agreement": {"on_the_sign": "they disagree", "spread_eV": 0.72, "spread_as_percent_of_the_mean_size": 218}}, "explaining_quantities": {"about": "These are for the first supercell, and the charges that came out stable, except those whose energy is only an estimate. Each functional relaxes from the last one's structure, and stops once it's predicted to gain under 8 meV more (16 in r²SCAN, after its first step), so distances may be a few hundredths of an Å off its own minimum, or still the last one's. One k-point can split bonds that should be equal, by as much as 6% for a soft centre in a narrow gap, and so a splitting of that size doesn't show a real distortion. A guest's move off its site may be false too. Orbitals are Kohn–Sham ones at the supercell's one k-point, which misses the band edges, and count from that functional's own valence-band top with no correction for the cell's charge, so they aren't transition levels. The nearest atoms needn't all be bonded.", "host_band_edges_on_r²SCAN+rVV10's_structure_with_the_mean_potentials_aligned": {"r²SCAN+rVV10": {"valence_band_top_eV": 0.0, "conduction_band_bottom_eV": 1.8}, "HSE06": {"valence_band_top_eV": -0.28, "conduction_band_bottom_eV": 2.09}}, "host_static_permittivity_in_r²SCAN_principal_values": [9.4, 9.4, 10.5], "r²SCAN+rVV10": {"moments_and_shares": "within VASP's atomic spheres", "nearest_atoms_of_the_replaced_atom_Å": {"Se": [2.37, 2.37, 2.37, 2.37]}, "by_charge": {"+1": {"nearest_atoms_Å": {"Se": [2.3, 2.3, 2.3, 2.3]}, "guest_off_its_site_Å": 0.02, "largest_move_of_a_host_atom_Å": 0.09, "the_cell's_moment_μB": 2, "moment_on_the_guest_μB": 2.95, "highest_filled_orbital": {"eV": -0.14, "percent_on_the_guest": 8}, "lowest_empty_orbital": {"eV": 0.28, "percent_on_the_guest": 30}}, "0": {"nearest_atoms_Å": {"Se": [2.35, 2.35, 2.37, 2.37]}, "guest_off_its_site_Å": 0.18, "largest_move_of_a_host_atom_Å": 0.21, "the_cell's_moment_μB": 3, "moment_on_the_guest_μB": 3.42, "highest_filled_orbital": {"eV": 0.1, "percent_on_the_guest": 18}, "lowest_empty_orbital": {"eV": 0.44, "percent_on_the_guest": 30}}, "-1": {"nearest_atoms_Å": {"Se": [2.4, 2.41, 2.41, 2.41]}, "guest_off_its_site_Å": 0.03, "largest_move_of_a_host_atom_Å": 0.23, "the_cell's_moment_μB": 4, "moment_on_the_guest_μB": 3.79, "highest_filled_orbital": {"eV": 0.33, "percent_on_the_guest": 25}, "lowest_empty_orbital": {"eV": 0.94, "percent_on_the_guest": 40}}, "-2": {"nearest_atoms_Å": {"Se": [2.49, 2.49, 2.49, 2.49]}, "guest_off_its_site_Å": 0.02, "largest_move_of_a_host_atom_Å": 0.18, "the_cell's_moment_μB": 5, "moment_on_the_guest_μB": 4.28, "highest_filled_orbital": {"eV": 0.86, "percent_on_the_guest": 37}, "lowest_empty_orbital": {"eV": 2.14, "percent_on_the_guest": 4}}}}, "HSE06": {"moments_and_shares": "Hirshfeld's and Voronoi's, in our DFT code", "nearest_atoms_of_the_replaced_atom_Å": {"Se": [2.36, 2.36, 2.36, 2.36]}, "by_charge": {"0": {"nearest_atoms_Å": {"Se": [2.39, 2.4, 2.41, 2.41]}, "guest_off_its_site_Å": 0.24, "largest_move_of_a_host_atom_Å": 0.25, "the_cell's_moment_μB": 3, "moment_on_the_guest_μB": 3.96, "highest_filled_orbital": {"eV": -0.04, "percent_on_the_guest": 4}, "lowest_empty_orbital": {"eV": 0.68, "percent_on_the_guest": 13}}, "-1": {"nearest_atoms_Å": {"Se": [2.44, 2.45, 2.45, 2.45]}, "guest_off_its_site_Å": 0.02, "largest_move_of_a_host_atom_Å": 0.25, "the_cell's_moment_μB": 4, "moment_on_the_guest_μB": 4.13, "highest_filled_orbital": {"eV": 0.16, "percent_on_the_guest": 8}, "lowest_empty_orbital": {"eV": 1.16, "percent_on_the_guest": 24}}, "-2": {"nearest_atoms_Å": {"Se": [2.51, 2.51, 2.51, 2.51]}, "guest_off_its_site_Å": 0.01, "largest_move_of_a_host_atom_Å": 0.2, "the_cell's_moment_μB": 5, "moment_on_the_guest_μB": 4.52, "highest_filled_orbital": {"eV": 0.63, "percent_on_the_guest": 16}, "lowest_empty_orbital": {"eV": 2.82, "percent_on_the_guest": 2}}}}, "DD-RSH-CAM": {"moments_and_shares": "Hirshfeld's and Voronoi's, in our DFT code", "nearest_atoms_of_the_replaced_atom_Å": {"Se": [2.36, 2.36, 2.36, 2.36]}, "by_charge": {"+1": {"nearest_atoms_Å": {"Se": [2.53, 2.56, 2.58, 2.58]}, "guest_off_its_site_Å": 0.07, "largest_move_of_a_host_atom_Å": 0.37, "the_cell's_moment_μB": 2, "moment_on_the_guest_μB": 4.63, "highest_filled_orbital": {"eV": 0.03, "percent_on_the_guest": 2}, "lowest_empty_orbital": {"eV": 0.84, "percent_on_the_guest": 2}}, "0": {"nearest_atoms_Å": {"Se": [2.51, 2.52, 2.54, 2.55]}, "guest_off_its_site_Å": 0.28, "largest_move_of_a_host_atom_Å": 0.35, "the_cell's_moment_μB": 3, "moment_on_the_guest_μB": 4.57, "highest_filled_orbital": {"eV": 0.06, "percent_on_the_guest": 2}, "lowest_empty_orbital": {"eV": 0.96, "percent_on_the_guest": 5}}, "-1": {"nearest_atoms_Å": {"Se": [2.51, 2.51, 2.52, 2.51]}, "guest_off_its_site_Å": 0.02, "largest_move_of_a_host_atom_Å": 0.23, "the_cell's_moment_μB": 4, "moment_on_the_guest_μB": 4.55, "highest_filled_orbital": {"eV": 0.16, "percent_on_the_guest": 3}, "lowest_empty_orbital": {"eV": 1.09, "percent_on_the_guest": 11}}, "-2": {"nearest_atoms_Å": {"Se": [2.55, 2.55, 2.55, 2.55]}, "guest_off_its_site_Å": 0.01, "largest_move_of_a_host_atom_Å": 0.22, "the_cell's_moment_μB": 5, "moment_on_the_guest_μB": 4.69, "highest_filled_orbital": {"eV": 0.45, "percent_on_the_guest": 8}, "lowest_empty_orbital": {"eV": 3.25, "percent_on_the_guest": 1}}}}}, "structure": {"host": {"relaxed_in": "r²SCAN+rVV10", "relaxed_by": "our DFT code", "cell": {"a": 5.793, "c": 9.642}, "sites": [["Ge", "4a", 0, 0, 0], ["Se", "8d", 0.2477, 0.25, 0.125]], "starting_structure": "a calculated one from the Materials Project"}, "defect_in_r²SCAN+rVV10": {"supercell_vectors_Å": [[-11.586, 0.0, 0.0], [0.0, -11.586, 0.0], [-5.793, -5.793, 9.642]], "the_16_nearest_atoms_from_the_guest_by_charge_Å": {"+1": [["Se", 1.38, 1.42, 1.16], ["Se", 1.43, -1.38, -1.16], ["Se", -1.44, 1.4, -1.12], ["Se", -1.4, -1.41, 1.16], ["Ge", 0.02, -2.89, 2.42], ["Ge", -2.9, 0.0, -2.42], ["Ge", 2.9, 0.03, -2.42], ["Ge", -0.02, 2.91, 2.43], ["Se", -1.45, -1.43, -3.63], ["Se", 1.45, -1.44, 3.63], ["Se", 1.45, 1.46, -3.63], ["Se", -1.44, 1.46, 3.65], ["Se", -4.32, -1.42, -1.17], ["Se", 1.45, -4.31, 1.19], ["Se", -1.45, 4.32, 1.18], ["Se", 4.32, 1.46, -1.18]], "0": [["Se", -1.39, -1.4, 1.28], ["Se", 1.41, 1.37, 1.29], ["Se", 1.64, -1.45, -0.89], ["Se", -1.59, 1.49, -0.94], ["Ge", -2.92, 0.05, -2.24], ["Ge", 2.96, -0.03, -2.22], ["Ge", 0.03, 2.86, 2.53], ["Ge", 0.01, -2.87, 2.53], ["Se", -1.47, -1.41, -3.43], ["Se", 1.52, 1.43, -3.42], ["Se", 1.48, -1.44, 3.74], ["Se", -1.42, 1.45, 3.78], ["Se", -4.32, -1.42, -1.02], ["Se", -1.41, -4.35, -1.05], ["Se", 1.46, 4.34, -1.04], ["Se", 4.39, 1.45, -1.04]], "-1": [["Se", 1.6, -1.47, -1.02], ["Se", -1.5, -1.53, 1.09], ["Se", 1.47, 1.6, 1.05], ["Se", -1.56, 1.5, -1.05], ["Ge", 2.9, -0.04, -2.32], ["Ge", -0.09, -2.88, 2.36], ["Ge", -2.91, 0.09, -2.33], ["Ge", 0.04, 2.9, 2.35], ["Se", 1.46, 1.44, -3.52], ["Se", 1.41, -1.44, 3.54], ["Se", -1.48, -1.4, -3.54], ["Se", -1.43, 1.47, 3.57], ["Se", -1.44, -4.35, -1.23], ["Se", 1.41, -4.36, 1.24], ["Se", -4.38, -1.41, -1.21], ["Se", 1.44, 4.37, -1.22]], "-2": [["Se", -1.57, -1.52, 1.19], ["Se", 1.58, -1.53, -1.15], ["Se", -1.54, 1.55, -1.19], ["Se", 1.52, 1.58, 1.19], ["Ge", -0.16, -2.87, 2.37], ["Ge", 2.9, -0.11, -2.36], ["Ge", -2.89, 0.14, -2.38], ["Ge", 0.11, 2.9, 2.39], ["Se", 1.46, 1.42, -3.5], ["Se", 1.41, -1.46, 3.52], ["Se", -1.47, -1.42, -3.53], ["Se", -1.43, 1.47, 3.55], ["Se", 1.37, -4.34, 1.25], ["Se", -4.36, -1.39, -1.25], ["Se", 1.43, 4.36, -1.22], ["Se", 4.37, 1.41, -1.23]]}}}, "notes": {"on all the methods": ["Charges from +3 to −4 were calculated, in a supercell of 48 atoms whose images lie 11.6 Å apart. There, at one mean-value k-point, away from Γ, VASP relaxed 80 defect structures with PBEsol, and then, with r²SCAN+rVV10, the best at each charge that the defect held. A relaxation stops, often at its first step in the second functional, once it is predicted to gain under 4 meV more in the first or 8 meV in the second (16 after its first step), and that gain is counted. One that runs out of steps may have up to 50 meV left. The size correction (after Kumagai and Oba) uses a static permittivity of 9.4 to 10.5 by axis. Of the structures in PBEsol, 28 began from random distortions, at charges of +1, 0, −1, −2 and −3, and four of these came to no usable end. Where PBEsol left other forms near the best there, the lowest few were relaxed in r²SCAN+rVV10 too. Last, four in PBEsol began from the best structure of a nearby charge, which led to a lower state at a charge of −4. That stage, with its finds carried to nearby charges, lowered the first supercell's own state by 0.49 eV at −4.", "The search was cut short on the side of more negative charges, so one that isn't counted may be stable near the conduction band.", "Only the nearest neighbours are listed, so longer bonds may be left out.", "Every value leaves out spin–orbit coupling, which in r²SCAN+rVV10 narrows the host's gap by 0.06 eV (4%).", "The host was relaxed with its symmetry kept. On a coarser k-mesh that both codes took, VASP's gap with the supercell's PAW files differs from our DFT code's in HSE06 by +0.000 eV (+0.0%), and in DD-RSH-CAM by −0.019 eV (−0.7%).", "DD-RSH-CAM's share of exact exchange comes from the electronic permittivity in r²SCAN, and wasn't made self-consistent. Fitted to the screening in the random-phase approximation on r²SCAN's bands, its inverse range is 1.19 Å⁻¹.", "The search can still miss a lower structure. In 91 settled defects of a random sample, twelve further random starting structures at each charge that they held lowered the least energy at some Fermi level by over 0.1 eV in 11, in r²SCAN's first supercell. The median of those falls was 0.4 eV (17% of the gap), and the largest 1.9 eV. Counting unstable charges too, 27 of 424 states fell by over 0.1 eV. This record's values include no such further random structures.", "At a charge of −4, the search's last stage replaced its earlier state, for a gain of under 0.5 eV. That earlier state could still be the lower in a larger supercell or a hybrid.", "To scale any error here, 0.1 eV is 4.2% of this crystal's gap in HSE06. The tests and other runs of ours that the methods' notes cite mostly used earlier builds of the programs."], "on r²SCAN+rVV10": ["Aligned by the mean electrostatic potential, HSE06's valence-band top lies 0.28 eV below r²SCAN+rVV10's, and its conduction-band bottom 0.29 eV above r²SCAN+rVV10's, whose gap is 1.80 eV with the supercell's settings. Unless it is said below, a deep level stays put while those edges move, so its depth changes by that edge's shift.", "With r²SCAN+rVV10, VASP also relaxed the states that are stable or nearly so in a larger supercell, of 96 atoms whose images lie 15.1 Å apart, and corrected them likewise. That changed their energies by −0.01 eV at +1, −0.01 eV at 0, −0.01 eV at −1, −0.04 eV at −2, +0.02 eV at −3 and +0.18 eV at −4. The results include those changes, while the structures and the relaxation that follows a capture are the first cell's. Any other charge takes the change of the nearest one that was repeated. Counting from the valence-band top, the first cell alone gave (+1/0) at 0.29 eV; (0/−1) at 0.77 eV; (−1/−2) at 1.59 eV.", "At a charge of +1, with two unpaired electrons and 76% of the atoms' spin on one Mn, it has 4 Se at 2.30 Å, where Ge had 4 Se at 2.37 Å. At a charge of 0, with three unpaired electrons and 84% of the atoms' spin on one Mn, it has 4 Se at 2.36 Å, where Ge had 4 Se at 2.37 Å. At a charge of −1, with four unpaired electrons and 93% of the atoms' spin on one Mn, it has 4 Se at 2.41 Å, where Ge had 4 Se at 2.37 Å. At a charge of −2, with five unpaired electrons and 95% of the atoms' spin on one Mn, it has 4 Se at 2.49 Å, where Ge had 4 Se at 2.37 Å.", "Of that relaxation, 0.08 eV is the correction for the cell's size, mostly for the ions' polarisation beyond it. The motion and its forces are only those within the cell. By the forces that set off that motion, the phonons' mean energy is 24 meV, and so the Huang–Rhys factor is 9.8. That makes the band 0.18 eV wide at half its height in the cold, and 0.27 eV at 300 K. The two states' parabolas cross 1.9 eV up, which is the classical barrier to capture without light. Any error in HSE06's gap passes into these energies. Stiff modes rule the phonons' mean energy, so the Huang–Rhys factor is a lower bound. This isn't the light of a transition within Mn's own d or f shells, which wasn't calculated. In our tests of an earlier version of this method in GaN, emission peaks were 0.15 to 0.9 eV too low, or 4 to 26% of its gap.", "At a charge of −4 at least one starting structure didn't settle, or moved atoms too far out for this cell, and is left out. Where Mn has a partly filled d or f shell, its levels are less sure, since r²SCAN misplaces such a shell.", "With the Fermi level at the valence-band top, the formation energy is 2.96 eV at a charge of +3. By these runs that charge is never stable, and in a larger cell the defect may not keep it.", "With the Fermi level less than 0.50 eV below the conduction-band bottom its energy is below zero, so it would form until it had pushed the Fermi level back.", "At a charge of +2, where it isn't stable, the last carriers may be the band's own, which only so small a cell holds near the defect. The size correction reaches 1.9 eV in the first supercell, so the energy at a charge of −4 is less sure.", "The chemical potentials rest on energies at 0 K in r²SCAN+rVV10, by our DFT code, of the elements, the host and any competing phases, each relaxed within its symmetry and searched for lower magnetic states in small cells. Those phases were picked from lists of known and predicted crystals by earlier calculations and learned potentials' estimates, so one may have been missed. Unmeasured cells that seem to be only the host with a little of the guest weren't counted.", "The formation energy depends only on the difference between the two chemical potentials, and other pairs may give the same."], "on HSE06": ["Our DFT code then relaxed the perfect cell and eleven of the defect's structures in HSE06, on the same lattice but without dispersion forces. The perfect cell's atoms moved by up to 0.02 Å, which gained 0.05 eV, and the defect's structures were given the same moves beforehand. The valence-band top and the gap of 2.44 eV are HSE06's by our DFT code for the crystal's own cell, whose atoms were relaxed likewise, but on a k-mesh and with its symmetry kept. That widened the gap by 0.07 eV.", "At each structure's end our DFT code searched for a lower electronic state, with the net spin free. The atoms were held in that search, so it can miss a state that is lower only once they have moved. At a charge of +3 it found a state 0.93 eV lower, with a net moment of 0.0 μB, which isn't counted, since a carrier is in a band or a wide orbital there, which gains too much by exchange with itself in so small a cell.", "At a charge of +1 the defect was also relaxed from the structure and spin that it has in DD-RSH-CAM, which gave no clearly lower state that it holds tightly. At a charge of 0 the defect was also relaxed from the structure and spin that it has in DD-RSH-CAM, which gave no clearly lower state that it holds tightly.", "With r²SCAN+rVV10, VASP also relaxed the states that are stable or nearly so in a larger supercell, of 96 atoms whose images lie 15.1 Å apart, and corrected them likewise. That changed their energies by −0.01 eV at +1, −0.01 eV at 0, −0.01 eV at −1, −0.04 eV at −2, +0.02 eV at −3 and +0.18 eV at −4. HSE06 wasn't run in that cell, and its energies at those charges are given the same changes. Any other charge takes the change of the nearest one that was repeated.", "As the Fermi level rises through the gap, the defect's charge goes from 0 to −1, then −2. (0/−1) lies 0.55 eV above the valence-band top and 1.90 eV below the conduction-band bottom. (−1/−2) lies 1.31 eV above the valence-band top and 1.13 eV below the conduction-band bottom. No positive state was found to be stable in the gap (though the crossing (+1/0) lies only 0.04 eV inside the valence band).", "At a charge of 0, with three unpaired electrons and 78% of the atoms' spin on one Mn, it has 4 Se at 2.40 Å, where Ge had 4 Se at 2.36 Å. At a charge of −1, with four unpaired electrons and 93% of the atoms' spin on one Mn, it has 4 Se at 2.45 Å, where Ge had 4 Se at 2.36 Å. At a charge of −2, with five unpaired electrons and 90% of the atoms' spin on one Mn, it has 4 Se at 2.51 Å, where Ge had 4 Se at 2.36 Å.", "The defect's own relaxation in HSE06 gained 0.02 eV at +3, 0.30 eV at +2, 0.11 eV at +1, 0.06 eV at 0, 0.04 eV at −1, 0.03 eV at −2, 0.03 eV at −3 and 0.03 eV at −4.", "At a charge of −2 the defect can capture a hole from the valence-band top, which frees 1.31 eV. The atoms then move, by 3.3 amu^½ Å in mass-weighted distance, and give 0.25 eV to phonons, so the emission peaks at 1.06 eV. Of that relaxation, 0.09 eV is the correction for the cell's size, mostly for the ions' polarisation beyond it. The motion and its forces are only those within the cell. By the forces that set off that motion, the phonons' mean energy is 25 meV, and so the Huang–Rhys factor is 10.0. That makes the band 0.18 eV wide at half its height in the cold, and 0.28 eV at 300 K. The two states' parabolas cross 1.1 eV up, which is the classical barrier to capture without light. Any error in HSE06's gap passes into these energies. Stiff modes rule the phonons' mean energy, so the Huang–Rhys factor is a lower bound. This isn't the light of a transition within Mn's own d or f shells, which wasn't calculated. This hybrid's light, as it's calculated here, wasn't checked against measurement.", "At a charge of −4 at least one starting structure didn't settle, or moved atoms too far out for this cell, and is left out. Where Mn has a partly filled d or f shell, its levels are less sure, since its starting structures and spins come from semilocal functionals, and a hybrid too can misplace such a shell.", "HSE06 often makes so wide a gap too narrow, by a few tenths of an eV or, in the widest, by over 2 eV, so levels may lie further from one edge or both than is given, and one just inside the true gap may be missed."], "on DD-RSH-CAM": ["Our DFT code then relaxed the perfect cell and eleven of the defect's structures in DD-RSH-CAM, on the same lattice but without dispersion forces. The perfect cell's atoms moved by up to 0.02 Å, which gained 0.07 eV, and the defect's structures were given the same moves beforehand. The valence-band top and the gap of 2.85 eV are DD-RSH-CAM's by our DFT code for the crystal's own cell, whose atoms were relaxed likewise, but on a k-mesh and with its symmetry kept. That widened the gap by 0.09 eV. DD-RSH-CAM's share of exact exchange falls from 100% at short range to 14% at long range, which is the inverse of the crystal's electronic permittivity, and is half way between at 0.4 Å.", "At each structure's end our DFT code searched for a lower electronic state, with the net spin free. The atoms were held in that search, so it can miss a state that is lower only once they have moved. For the states that count it found none more than 0.03 eV lower.", "At a charge of +1 the defect was also relaxed from the structure and spin that it has in HSE06, which gave no clearly lower state that it holds tightly. At a charge of 0 the defect was also relaxed from the structure and spin that it has in HSE06, which gave no clearly lower state that it holds tightly.", "With r²SCAN+rVV10, VASP also relaxed the states that are stable or nearly so in a larger supercell, of 96 atoms whose images lie 15.1 Å apart, and corrected them likewise. That changed their energies by −0.01 eV at +1, −0.01 eV at 0, −0.01 eV at −1, −0.04 eV at −2, +0.02 eV at −3 and +0.18 eV at −4. DD-RSH-CAM wasn't run in that cell, and its energies at those charges are given the same changes. Any other charge takes the change of the nearest one that was repeated.", "As the Fermi level rises through the gap, the defect's charge goes from +1 to 0, then −1, then −2. (+1/0) lies 0.25 eV above the valence-band top and 2.60 eV below the conduction-band bottom. (0/−1) lies 0.71 eV above the valence-band top and 2.14 eV below the conduction-band bottom. (−1/−2) lies 1.19 eV above the valence-band top and 1.66 eV below the conduction-band bottom.", "That puts (+1/0) 2.08 eV, (0/−1) 1.60 eV and (−1/−2) 0.81 eV below HSE06's conduction-band bottom.", "At a charge of +1, with two unpaired electrons and 64% of the atoms' spin on one Mn, it has 4 Se at 2.53 to 2.58 Å, where Ge had 4 Se at 2.36 Å. At a charge of 0, with three unpaired electrons and 74% of the atoms' spin on one Mn, it has 4 Se at 2.51 to 2.55 Å, where Ge had 4 Se at 2.36 Å, and lies 0.3 Å off the site. At a charge of −1, with four unpaired electrons and 87% of the atoms' spin on one Mn, it has 4 Se at 2.51 Å, where Ge had 4 Se at 2.36 Å. At a charge of −2, with five unpaired electrons and 94% of the atoms' spin on one Mn, it has 4 Se at 2.55 Å, where Ge had 4 Se at 2.36 Å.", "In DD-RSH-CAM some of the charge is in a band at a charge of +3, so that state is left out.", "The defect's own relaxation in DD-RSH-CAM gained 1.01 eV at +2, 0.89 eV at +1, 0.42 eV at 0, 0.21 eV at −1, 0.09 eV at −2, 0.09 eV at −3 and 0.08 eV at −4.", "At a charge of −1 the defect can capture an electron from the conduction-band bottom, which frees 1.66 eV. The atoms then move, by 2.4 amu^½ Å in mass-weighted distance, and give 0.15 eV to phonons, so the emission peaks at 1.52 eV. Of that relaxation, 0.05 eV is the correction for the cell's size, mostly for the ions' polarisation beyond it. The motion and its forces are only those within the cell. By the forces that set off that motion, the phonons' mean energy is 29 meV, and so the Huang–Rhys factor is 5.1. That makes the band 0.15 eV wide at half its height in the cold, and 0.22 eV at 300 K. The two states' parabolas cross 3.9 eV up, which is the classical barrier to capture without light. Any error in DD-RSH-CAM's gap passes into these energies. Stiff modes rule the phonons' mean energy, so the Huang–Rhys factor is a lower bound. This isn't the light of a transition within Mn's own d or f shells, which wasn't calculated. This hybrid's light, as it's calculated here, wasn't checked against measurement.", "At a charge of −4 at least one starting structure didn't settle, or moved atoms too far out for this cell, and is left out. Where Mn has a partly filled d or f shell, its levels are less sure, since its starting structures and spins come from semilocal functionals, and a hybrid too can misplace such a shell.", "These further numbers aren't settled. A state at a charge of +3 isn't counted, since a carrier is held only weakly or loosely, and a distortion that wasn't calculated might trap it. If it is counted, then by DD-RSH-CAM's own states, at +3, +2, +1, 0, −1, −2, −3 and −4, the uncounted state at a charge of +3 misses being stable by 0.33 eV. The energy of so spread a hole depends on the cell. At its one k-point, the perfect crystal's highest filled level lies 0.16 eV below the valence-band top, and the hole gains up to 0.24 eV by exchange with itself.", "The search can miss holes that are trapped on separate anions, and the hybrid was given a further start for them only where its notes say so, on one choice of atoms. So a state with several holes may lie lower than any here, by some tenths of an eV or more, which would move or add levels on the valence band's side."]}, "run_times": ["HSE06 single point, with a search for lower states, in our DFT code, 2 runs (48 atoms): 388 to 492 s each on 8 vCPUs (Intel Xeon).", "HSE06 relaxation, with a search for lower states, in our DFT code, 13 runs (48 atoms): 273 to 2,669 s each on 8 vCPUs (AMD EPYC, Intel Xeon).", "HSE06 band edges of the host in our DFT code, 2 runs (6 atoms): 10 to 18 s each on 16 vCPUs (AMD EPYC, Intel Xeon).", "HSE06 relaxation of the host's own cell in our DFT code (6 atoms): 11 s on 8 vCPUs (AMD EPYC).", "DD-RSH-CAM single point, with a search for lower states, in our DFT code, 2 runs (48 atoms): 1,279 to 1,505 s each on 8 vCPUs (Intel Xeon).", "DD-RSH-CAM relaxation, with a search for lower states, in our DFT code, 13 runs (48 atoms): 350 to 11,362 s each on 8 vCPUs (AMD EPYC, Intel Xeon).", "DD-RSH-CAM band edges of the host in our DFT code, 2 runs (6 atoms): 14 to 26 s each on 16 vCPUs (AMD EPYC, Intel Xeon).", "DD-RSH-CAM relaxation of the host's own cell in our DFT code (6 atoms): 17 s on 8 vCPUs (AMD EPYC).", "HSE06 single point of a reference in our DFT code, 2 runs (2 to 29 atoms): 18 to 716 s each on 8 vCPUs (AMD EPYC).", "r²SCAN+rVV10 single point, with a search for lower states, in our DFT code, 5 runs (48 atoms): 55 to 262 s each on 8 vCPUs (AMD EPYC, Intel Xeon).", "r²SCAN+rVV10 single point of a reference in our DFT code, 2 runs (2 to 29 atoms): 4 to 79 s each on 8 vCPUs (AMD EPYC)."]}